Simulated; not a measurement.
{"formula": "Sc3Mg", "space_group": "P4/mmm", "property": "magnetic moments under pressure", "method": {"name": "r²SCAN, from cells of slightly less and more volume with the shape and atoms relaxed, at 0 K", "program": "dft", "known_error": "In our tests of r²SCAN on three strongly magnetic metals, the net moment's fall with pressure was within 12% of the measured one in two of them, but three times too small in YFe₂, and in 29 crystals whose d ln m/d ln V was 1 or more, another meta-GGA found no magnetic order in half, and typically differed by a factor of two in the rest."}, "notes": ["The remaining notes are on the crystal's structure and ground state.", "r²SCAN can give a metal moments that are too large, or that the real one lacks, and can choose the wrong order."], "caution": "The crystal's structure or ground state is in some doubt; see the notes after the results.", "structure": {"cell": {"a": 3.333, "c": 8.806}, "sites": [["Sc", "1a", 0, 0, 0], ["Sc", "2h", 0.5, 0.5, 0.2547], ["Mg", "1b", 0, 0, 0.5]], "relaxed_in": "r²SCAN", "starting_structure": "a calculated one from the Alexandria database"}, "values": {"log_moment_slope_with_log_volume": 0.28, "hydrostatic_bulk_modulus_GPa": 52.2}, "ground_state": {"method": "r²SCAN", "program": "dft", "energy_above_hull_meV_per_atom": 23, "magnetic_order": "ferromagnetic"}, "notes_on_the_results": {"notes": ["With 2% less and more volume (steps of 0.02 in ln V), and the shape and atoms relaxed, in the same magnetic order, the pressure changes by +1.08 and −1.01 GPa, which is a bulk modulus of 52.2 GPa. Each 1% of volume changes a by 0.26% and c by 0.48%.", "The integral of the spin density's size, which is 0.52 μB per atom, changes by −0.51% when squeezed and by +0.60% when stretched, so d ln m/d ln V is 0.28. The net moment changes by −0.013 and +0.015 μB per formula unit.", "The remaining notes are on the crystal's structure and ground state.", "Learned potentials relaxed some other structures of this formula and put them higher, and DFT didn't calculate them, so one may still be lower."]}, "run_times": {"this_property": ["r²SCAN relaxation in a fixed cell, 5 runs (4 atoms, 2,250 k-points, spin-polarised): from 12 s (2 steps) to 35 s (1 step) on 16 vCPUs, summing to 96 s."]}}